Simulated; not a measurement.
{"formula": "K2La2Ti3O10", "space_group": "I4/mmm", "property": "band gap", "method": {"name": "HSE06, without phonons or spin–orbit coupling, but for the values that name the coupling", "program": "dft", "known_error": "In our tests on 25 oxides of early transition metals to which it gave 2 to 4 eV, HSE06 missed the measured gap, mostly an edge of absorption, by 0.4 eV on average, and was usually too wide."}, "notes": ["Coordinates of k are in the reciprocal axes of the conventional cell."], "structure": {"cell": {"a": 3.881, "c": 29.713}, "sites": [["K", "4e", 0, 0, 0.2922], ["La", "4e", 0, 0, 0.4282], ["Ti", "2a", 0, 0, 0], ["Ti", "4e", 0, 0, 0.1408], ["O", "4c", 0, 0.5, 0], ["O", "4e", 0, 0, 0.0645], ["O", "4e", 0, 0, 0.1995], ["O", "8g", 0, 0.5, 0.1275]], "relaxed_in": "r²SCAN", "starting_structure": "a calculated one from the Materials Project"}, "values": {"band_gap_eV": 3.58, "gap_type": "indirect", "valence_top_at": "zone-boundary point k = (0.5, 0.5, 0)", "conduction_bottom_at": "Γ", "least_direct_gap_eV": 3.76, "least_direct_gap_at": "Γ", "band_gap_with_spin_orbit_eV": 3.58}, "measured": ["The measured optical gap is 3.43 eV, at an unstated temperature, by diffuse reflectance, on a powder, taken here to be of the form with space group I4/mmm (Wang et al., “Tailoring the Photocatalytic Activity of Layered Perovskites by Opening the Interlayer Vacancy via Ion-exchange Reactions”).", "A measured optical gap includes the effect of vibrations, which usually narrow it, by as much as 1 eV in the widest gaps. The exciton's binding lowers it too, and only some calculations include that. It can lie above a calculated one where the gap is indirect or forbidden, or where it is read from a Tauc plot, which depends on the kind of transition that is assumed.", "Measured: band gap 3.6 eV."], "ground_state": {"method": "r²SCAN", "program": "dft", "energy_above_hull_meV_per_atom": 0, "band_gap_eV": 2.51, "magnetic_order": "none"}, "notes_on_the_results": {"notes": ["Spin–orbit coupling doesn't change the gap in r²SCAN on this structure, and so is taken not to change HSE06's."]}, "run_times": {"this_property": ["HSE06 single point with band energies (17 atoms, 49 k-points, bands at 5 k-points): 21 s on 16 vCPUs (AMD EPYC).", "r²SCAN+SOC single point with band energies (17 atoms, 49 k-points, with a search for the band edges over many further k-points): 24 s on 16 vCPUs (AMD EPYC).", "Together these used 12 vCPU-minutes.", "Of these, the runs added for a study of the band edges with spin–orbit coupling (methods run: r²SCAN+SOC) used 6.4 vCPU-minutes.", "A calculation may also rest on runs that weren't added for it."]}}